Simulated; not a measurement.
{"formula": "Ti5Ta", "space_group": "Cm", "property": "relaxed structure and formation energy", "method": {"name": "r²SCAN", "program": "dft", "known_error": "On alloys and other crystals with few anions or none in our tests, it missed measured formation enthalpies by 0.05 eV per atom and volumes by 1.5% on average. Its competing phases and elements may have used any of our builds. Put on one zero, their energies agreed within 0.13 meV per atom in nine of ten, but about one magnetic run in fifty ended in another state."}, "notes": ["A learned potential took the relaxation's first steps, and DFT finished it. No distortion of lower symmetry was looked for, except any that an order of spins or orbitals brings, so the crystal may be unstable against one.", "The values with spin–orbit coupling rest on a further run, with no atom moved and the spins started along c. All the others leave it out.", "The hull is built from a list of measured and predicted phases of these elements, in the same method. Most of those were relaxed by a learned potential and then loosely by DFT, which in a few left the potential's cell as it was.", "In our tests the cohesive energies of 22 transition metals missed by 0.4 eV per atom on average, and a compound carries its elements' errors in proportion.", "The states at the Fermi level are averaged over about 0.1 eV.", "A label such as Ti1 counts that element's sites, in the structure's order.", "The formation energy is relative to ω-Ti (lower in r²SCAN than its usual form) and bcc Ta."], "caution": "Some of these results are doubtful; see the notes after them.", "structure": {"cell": {"a": 10.861, "b": 2.789, "c": 8.044, "beta": 120.72}, "sites": [["Ti", "2a", 0, 0, 0], ["Ti", "2a", 0.0024, 0, 0.3388], ["Ti", "2a", 0.2518, 0, 0.9959], ["Ti", "2a", 0.4905, 0, 0.6623], ["Ti", "2a", 0.7455, 0, 0.665], ["Ta", "2a", 0.7454, 0, 0.3259]], "relaxed_in": "r²SCAN", "before_relaxation": {"source": "a calculated one from the Alexandria database", "space_group": "Cm", "cell": {"a": 10.858, "b": 2.821, "c": 7.993, "beta": 121.44}, "sites": [["Ti", "2a", 0, 0, 0], ["Ti", "2a", 0.0007, 0, 0.3428], ["Ti", "2a", 0.2511, 0, 0.9954], ["Ti", "2a", 0.4885, 0, 0.663], ["Ti", "2a", 0.7413, 0, 0.6675], ["Ta", "2a", 0.7425, 0, 0.3251]]}}, "values": {"formation_energy_eV_per_atom": 0.053, "energy_above_hull_meV_per_atom": 55, "cohesive_energy_eV_per_atom": 5.18, "band_gap_eV": 0.0, "states_at_fermi_level_per_eV_per_atom": 1.02, "unenhanced_sommerfeld_coefficient_mJ_per_K2_per_mol_of_atoms": 2.4, "density_g_per_cm3": 6.66, "volume_Å3_per_atom": 17.46, "magnetic_order": "antiferromagnetic", "kind_of_order_is_decided_in_this_method": true, "net_moment_μB_per_formula_unit": 0.0, "formation_energy_with_spin_orbit_eV_per_atom": 0.052, "band_gap_with_spin_orbit_eV": 0.0, "states_at_fermi_level_with_spin_orbit_per_eV_per_atom": 1.02, "dimensions_of_bonding": 3, "is_polar": true, "nearest_neighbours_Å": {"Ti–Ti": 2.7, "Ti–Ta": 2.73}, "neighbours": {"Ti1": "9 Ti at 2.70 to 3.02 Å and 2 Ta at 2.96 Å", "Ti2": "9 Ti at 2.71 to 3.05 Å and 3 Ta (1 at 2.74 and 2 at 3.03 Å) [anticuboctahedron]", "Ti3": "11 Ti at 2.75 to 3.07 Å and 2 Ta at 3.03 Å", "Ti4": "11 Ti at 2.76 to 3.07 Å and 2 Ta at 3.00 Å", "Ti5": "10 Ti at 2.70 to 3.01 Å and 1 Ta at 2.73 Å", "Ta": "10 Ti at 2.73 to 3.03 Å and 2 Ta at 2.79 Å [anticuboctahedron]"}, "lowest_mixture_of_other_formulas": [{"formula": "Ti", "share_of_atoms": 0.833}, {"formula": "Ta", "space_group": "P-42_1m", "share_of_atoms": 0.167, "formation_energy_eV_per_atom": -0.01, "lies_below_the_elements_reference": true, "structure_is_from": "the Materials Project"}], "energy_above_that_mixture_meV_per_atom": 55}, "notes_on_the_results": {"notes": ["Another structure of this formula, one from OQMD in space group P-62m, lies 18 meV per atom above the crystal.", "DFT often gives a metal weak moments that the real one lacks, so this one's may not be real."]}, "run_times": {"relaxation_and_ground_state": ["The learned potential PET-MAD, first guess at the structure, which DFT may not use (6 atoms): 12 s on 4 vCPUs (AMD EPYC).", "r²SCAN single point, 11 runs (6 atoms): from 20 s (108 k-points, spin-polarised) to 94 s (450 k-points, spin-polarised, light settings) on 4 vCPUs, summing to 9.6 min.", "r²SCAN single point, 27 runs (spin-polarised): from 10 s (6 atoms, 540 k-points, light settings) to 67 s (12 atoms, 225 k-points, light settings) on 16 vCPUs, summing to 14 min.", "r²SCAN relaxation, 4 runs: from 12 s (6 atoms, 400 k-points, 5 steps) to 43 s (12 atoms, 432 k-points, spin-polarised, 4 steps) on 16 vCPUs (AMD EPYC), summing to 1.9 min.", "r²SCAN single point, 2 runs (6 atoms, 450 k-points, spin-polarised, light settings): 5.8 to 8.6 min each on 4 vCPUs.", "r²SCAN single point, 3 runs (12 atoms, 270 k-points, spin-polarised, light settings): 1.9 to 2.4 min each on 16 vCPUs (AMD EPYC), summing to 6.2 min.", "r²SCAN single point with band energies (12 atoms, 432 k-points, bands at 288 k-points, spin-polarised): 48 s on 16 vCPUs (AMD EPYC).", "r²SCAN single point with density of states (12 atoms, 90 k-points, 720-point k-mesh for the density of states, spin-polarised): 26 s on 16 vCPUs (AMD EPYC).", "r²SCAN+SOC single point with density of states (12 atoms, 90 k-points, 720-point k-mesh for the density of states): 80 s on 16 vCPUs (AMD EPYC).", "Together these used 8.1 vCPU-hours."]}}